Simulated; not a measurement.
{"formula": "ZrSe2", "space_group": "P-3m1", "property": "the electronic and static permittivities, Born charges and optical vibrations at Γ", "method": {"name": "the dielectric response, starting from the crystal as relaxed in r²SCAN+rVV10", "program": "our DFT code", "run_in": "r²SCAN+rVV10", "as_run": ["Our DFT code calculated the response to a field by perturbation theory in r²SCAN, and the vibrations at Γ from displacements in r²SCAN+rVV10, for the relaxed crystal."], "by_quantity": ["birefringence: r²SCAN, of the electrons alone, at long wavelengths; in size", "electronic permittivity: r²SCAN", "refractive index: r²SCAN, of the electrons alone, at long wavelengths"], "in_general": "Perturbation theory gives the electronic permittivity and, except in most magnets, the Born charges. Where it can't take the ground state's functional, another stands in. Harmonic vibrations give the ions' part. Against measurements, r²SCAN's electronic permittivity was typically 5% off (HSE06's 2%), at worst 31% high or 66% low, and the top frequency 3%. Across 120 crystals, r²SCAN's static permittivity was typically 4% off below 20, and 21% above. Our DFT code gives the electrons' response and force constants. A repeat uses VASP. Our own scripts take slopes where runs give only forces or Berry phases, impose symmetry and sum rules, find the modes, and apply Gonze and Lee's formulas.", "caveats": ["In our tests r²SCAN's ε∞ was 7% above measurement in GaAs, but 29% in Cu₂O, whose band edge has d states."]}, "notes": ["Our DFT code calculated the response to a field by perturbation theory in r²SCAN, and the vibrations at Γ from displacements in r²SCAN+rVV10, for the relaxed crystal."], "caution": "Some of these results are doubtful; see the notes after them.", "structure": {"cell": {"a": 3.788, "c": 6.183}, "sites": [["Zr", "1a", 0, 0, 0], ["Se", "2d", "1/3", "2/3", 0.2537]], "relaxed_in": "r²SCAN+rVV10", "starting_structure": "a calculated one from the Materials Project"}, "values": {"electronic_permittivity": "10.65 (in r²SCAN)", "static_permittivity": 40.2, "refractive_index": "3.263 (in r²SCAN)", "birefringence": "1.015 (in r²SCAN)", "lowest_optical_vibration_at_Γ_in_cm⁻¹": 113, "highest_vibration_at_Γ_without_the_longitudinal_shift_in_cm⁻¹": 251, "highest_vibration_at_Γ_with_the_longitudinal_shift_in_cm⁻¹": 264}, "notes_on_the_results": {"notes": ["Electronic permittivity ε∞, with the ions held: 12.72 in the plane of a and b and 6.51 along c, with a mean of 10.65. Well below the gap and above the vibrations, the mean gives a refractive index of 3.263, and the birefringence is 1.015, with the lower index for a field along c. In r²SCAN, whose gaps are usually too narrow, the least direct gap is only 1.34 eV, so the index and the figures that follow from it may be too large. In our tests r²SCAN's ε∞ was 7% above measurement in GaAs, but 29% in Cu₂O, whose band edge has d states.", "Born charges in e, as means over directions: Zr +5.40 (principal values +1.94, +7.13 and +7.13), Se −2.70 (principal values −3.56, −3.56 and −0.97).", "Static permittivity, with the ions free and the cell held: 56.7 in the plane of a and b and 7.16 along c, with a mean of 40.2. Of the 29.6 that the ions add to the mean, 29.3 comes from the vibration at 113 cm⁻¹ (kinetic energy 63% Zr and 37% Se). The polar vibrations' mean frequency, weighted by what each adds and taken over inverse squares, is 113 cm⁻¹.", "Optical vibrations at Γ, without the longitudinal shift, in cm⁻¹: 113* (×2), 149 (×2), 195, 251*. Those marked * are infrared-active. The lowest one's kinetic energy is 63% Zr and 37% Se, and the highest one's 63% Zr and 37% Se. With the field that a long polar wave brings, the highest frequency in any direction is 264 cm⁻¹."], "on_the_method": {"caveats": ["In r²SCAN, whose gaps are usually too narrow, the least direct gap is only 1.34 eV, so the index and the figures that follow from it may be too large."]}}, "run_times": {"this_calculation": ["Our DFT code, r²SCAN+rVV10 finite-difference Γ-point phonons with their ground state (3 atoms, 320 k-points): 10 s on 16 vCPUs (AMD EPYC).", "Our DFT code, r²SCAN DFPT permittivity and Born charges with their ground state (3 atoms, 320 k-points, 1,352-point k-mesh for the density and further k-points of its own for the field's response): 72 s on 4 vCPUs (Intel Xeon).", "Together these used 7.5 vCPU-minutes."]}}